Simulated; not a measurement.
{"formula": "TiNi4Ir", "space_group": "C2/m", "property": "plasma frequency and Fermi velocity", "method": {"name": "r²SCAN", "program": "The DFT code and BoltzTraP2 26.3.1", "known_error": "In our tests on 28 metals, its plasma frequencies missed the measured ones by 13% in the median and were mostly too high, most of all in the magnets Fe and FeSn, at 1.7 and 2.6 times the measured."}, "notes": ["BoltzTraP2 interpolated the bands from 2114 irreducible k-points. The sums over the Fermi surface are at 300 K, without spin–orbit coupling. The plasma frequency is Drude's, unscreened. All electrons are taken to have one mean free path λ, which isn't calculated. Correlations that make electrons heavier are left out.", "These are the figures of the magnetic order that is given, and can change much with that order."], "caution": "The crystal's structure or ground state is in some doubt; see the notes after the results.", "values": {"plasma_frequency_eV": 3.85, "rms_fermi_velocity_1e5_m_per_s": 2.87, "resistivity_times_mean_free_path_1e-16_ohm_m2": 10.3, "lowest_plasma_frequency_eV": 3.18, "highest_plasma_frequency_eV": 4.16, "resistivity_times_mean_free_path_along_best_axis_1e-16_ohm_m2": 8.91, "resistivity_times_mean_free_path_along_worst_axis_1e-16_ohm_m2": 14.6, "spin_polarisation_of_current_percent": 28}, "structure": {"cell": {"a": 4.424, "b": 7.673, "c": 4.397, "beta": 108.63}, "sites": [["Ti", "2a", 0, 0, 0], ["Ni", "4g", 0, 0.3327, 0], ["Ni", "4h", 0, 0.1723, 0.5], ["Ir", "2d", 0, 0.5, 0.5]], "relaxed_in": "r²SCAN", "starting_structure": "a calculated one from the Alexandria database"}, "ground_state": {"method": "r²SCAN", "program": "dft", "energy_above_hull_meV_per_atom": 83, "magnetic_order": "ferromagnetic", "kind_of_order_is_decided_in_this_method": false}, "notes_on_the_results": {"notes": ["The plasma frequency is 4.16 eV along b, 4.12 at 6° from a and 3.18 at 6° from the normal to the ab plane, with a root mean square of 3.85.", "The resistivity times λ is 8.91 × 10⁻¹⁶ Ω m² along b, 9.03 at 5° from a and 14.6 at 5° from the normal to the ab plane, with a harmonic mean of 10.3.", "The mean plasma frequency is 3.08 eV for the majority spin and 2.31 eV for the minority spin, which add in squares. In these sums the two spins have 0.41 and 0.40 states per eV and atom, with root-mean-square velocities of 3.23 and 2.45 × 10⁵ m/s. With one relaxation time, the current's spin polarisation is 28%, in favour of the majority spin.", "The remaining notes are on the crystal's structure and ground state.", "The magnetic order is undecided, since the lowest states are too close to rank with confidence. DFT often gives a metal weak moments that the real one lacks, so this one's may not be real.", "The moments vanish in a run with spin–orbit coupling, so the magnetic order that is given may exist only without it."]}, "run_times": {"this_property": ["r²SCAN single point with band energies, 8 runs (6 atoms, 11×11×11 k-mesh, spin-polarised): from 22 s (bands at 705 k-points) to 29 s (bands at 320 k-points) on 16 vCPUs (AMD EPYC), summing to 3.3 min.", "BoltzTraP2, band interpolation and Boltzmann transport, 3 runs (6 atoms, 11 bands): from 10 s (286 irreducible k-points) to 34 s (2,114 irreducible k-points) on 4 vCPUs (AMD EPYC), summing to 56 s.", "Together these used 57 vCPU-minutes."]}}